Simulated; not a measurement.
{"formula": "In3PO4", "space_group": "P6_3", "property": "point defect", "of": {"defect": "O vacancy", "site": ["O", "2b", "1/3", "2/3", 0.1896]}, "method": {"name": "DD-RSH-CAM supercell at one k-point, with the atoms held where r²SCAN left them after a search in PBEsol, and corrected for its size", "program": "VASP 6.6.1, with our DFT code for the band gap and the permittivities, and pydefect 0.10.1 for the correction", "known_error": "Seven anion vacancies' levels were 0.2 eV from measured ones on average."}, "notes": ["Charges from +2 to 0 were calculated, in a supercell of 48 atoms whose images lie 9.6 Å apart. There, at one mean-value k-point, away from Γ, VASP relaxed five defect structures with PBEsol, and then, with r²SCAN, the best at each charge that the defect held. A relaxation stops, often at its first step in the second functional, once it is predicted to gain under 4 meV more in the first or 8 meV in the second, and that gain is counted. One that runs out of steps may have up to 50 meV left. The size correction (after Kumagai and Oba) uses a static permittivity of 19.4 to 19.8 by axis. Of two sites it is on the one that is lowest at a charge of +2, by 0.05 eV in PBEsol. Its other charges were started only there, and on another site its levels may differ.", "In our tests on nine oxides of Zn, Cd or main-group metals, DD-RSH-CAM's gap was always wider than the measured one, by 0.7 eV on average. So this gap may be too wide, and levels may lie nearer one edge or both than is given.", "The remaining notes are on the crystal's structure and ground state.", "The gap of an oxide of Zn, Cd, In or tetravalent Sn in r²SCAN is often half the real one."], "caution": "Some of these results are doubtful; see the notes after them.", "values": {"host_band_gap_eV": 1.3, "stable_charges": [0], "further_charges_may_be_stable": true, "transition_levels": []}, "structure": {"cell": {"a": 8.324, "c": 4.835}, "sites": [["In", "6c", 0.0871, 0.351, 0], ["P", "2b", "1/3", "2/3", 0.5107], ["O", "2b", "1/3", "2/3", 0.1896], ["O", "6c", 0.1319, 0.5513, 0.6177]], "relaxed_in": "r²SCAN", "starting_structure": "a calculated one, made by putting other elements into a structure from the Materials Project or the Crystallography Open Database and relaxing it with the learned potential PET-OMat"}, "ground_state": {"method": "r²SCAN", "program": "our DFT code", "energy_above_hull_meV_per_atom": 51, "magnetic_order": "none"}, "notes_on_the_results": {"notes": ["VASP then ran DD-RSH-CAM on one of the defect's structures and on the perfect cell, with the atoms held. Those are the states that were stable in r²SCAN or might become so, and the hybrid hasn't tested any other charge. The valence-band top is the perfect cell's highest level, moved by r²SCAN's step from its k-point to the true top, and the gap of 1.3 eV is DD-RSH-CAM's by our DFT code. DD-RSH-CAM's share of exact exchange falls from 100% at short range to 15% at long range, which is the inverse of the crystal's electronic permittivity, and is half way between at 0.4 Å.", "The defect is neutral at every Fermi level, with no level found in the gap. No positive state was found to be stable in the gap. No negative state was found to be stable in the gap.", "Counting from the valence-band top, the study from r²SCAN's energies, in HSE06's gap of 1.2 eV, has no level in the gap.", "At a charge of 0, its nearest P (at first 1.55 Å away) moves about 0.2 Å inwards.", "No run was made at a negative charge, since the search stops where PBEsol shows no level of the defect's own for more electrons, so such a state isn't ruled out.", "The study in r²SCAN has these doubts, which the hybrid hasn't tested. At a charge of +2, the P that has lost its O may regain a fourth bond by sharing an anion from nearby. Two thirds of such vacancies relaxed to that form in our runs, but no starting structure had it, and this one may have missed it. Of eight that missed it and were repeated in a larger supercell, two reached it there, in zircon-type YVO₄ and ScVO₄, and their energies fell by 1.7 and 1.0 eV. So here the energy at +2 may be too high, and a level too low or missing."]}, "run_times": {"this_property": ["Our DFT code, r²SCAN DFPT permittivity and Born charges with their ground state (16 atoms, 96 k-points, further k-points of its own for the field's response): 44 s on 16 vCPUs (AMD EPYC).", "Our DFT code, RPA@r²SCAN dielectric matrix at one q-point with its ground state (16 atoms, 2 k-points, 1,210 empty bands, 150 eV screening cutoff): 30 s on 16 vCPUs (Intel Xeon).", "Our DFT code, DD-RSH-CAM single point (16 atoms, 96 k-points): 1.8 min on 16 vCPUs (AMD EPYC).", "Our DFT code, DD-RSH-CAM's screened stand-in single point with band energies (16 atoms, 96 k-points, bands at 4 k-points): 3.4 min on 16 vCPUs (AMD EPYC).", "Our DFT code, r²SCAN single point (16 atoms, 45 k-points): 10 s on 4 vCPUs (Intel Xeon).", "Our DFT code, HSE06 single point with band energies (16 atoms, 96 k-points, bands at 4 k-points): 3.0 min on 16 vCPUs (AMD EPYC).", "Our DFT code, r²SCAN single point with band energies (16 atoms, 96 k-points, bands at 4 k-points): 21 s on 4 vCPUs (AMD EPYC).", "Our DFT code, r²SCAN DFPT Γ-point phonons, permittivity and Born charges with their ground state (16 atoms, 96 k-points, further k-points of its own for the field's response): 85 s on 16 vCPUs (AMD EPYC).", "pydefect, finite-size charge corrections, 4 runs: 2 to 3 s each on 4 vCPUs (AMD EPYC), summing to 10 s.", "Its runs, timed or not, include those on the perfect crystal, and the semilocal search for the defect's structures."]}}